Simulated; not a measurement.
{"formula": "Pd4Sn", "space_group": "Fdd2", "property": "orbital make-up of the electronic states", "method": {"name": "r²SCAN, with Löwdin's projections of the states", "program": "our DFT code", "known_error": "In our tests on 61 crystals, our DFT code and VASP agreed within 0.05 eV on a centre and 1 point on a share nine times in ten, but another choice of orbitals often changes a share by 10 to 60% of itself, and typically moves a centre by 0.1 eV, or by 0.3 for an early metal's d and 0.7 for a metal's p."}, "notes": ["Our DFT code projects the states on free atoms' orbitals, made orthogonal by Löwdin's method, and our own script averages over energy, so counts and shares are approximate.", "A shell's centre is the mean energy of the middle 80% of its filled states, over all its element's atoms, and its marks are the means around their 10% and 90% points. Its count includes its share of the bonds, so a formally empty shell has one too.", "Energies are from the Fermi level, and states are counted down to −12 eV, or −17 for Sn 5s and Sn 5p. A shell may have gaps between its marks, so its centre is a mean and needn't be a level. Weight in a distant band can pull a mark far out, and the centre too.", "Densities of states are of both spins, and are converged to about 5%, except beside narrow peaks and in dips. Those at the Fermi level are averaged over about 0.1 eV, so beside a steep edge they take in its tail.", "The rest of the states lies in shells that aren't named, such as most elements' outer s, or in no orbital, as between the atoms. Most metals' empty p shells aren't projected on, so their neighbours' counts and shares take in part of that weight.", "These states are calculated without spin–orbit coupling, which would split Sn 5p."], "values": {"filled_shells": {"Pd 4d": {"electrons_per_atom": 9.4, "centre_eV": -2.67, "lower_mark_eV": -4.6, "upper_mark_eV": -0.8}, "Sn 5s": {"electrons_per_atom": 1.3, "centre_eV": -8.19, "lower_mark_eV": -9.3, "upper_mark_eV": -2.3}, "Sn 5p": {"electrons_per_atom": 2.5, "centre_eV": -4.07, "lower_mark_eV": -5.6, "upper_mark_eV": -1.1}}, "states_at_the_fermi_level_per_eV_per_atom": 0.45, "mean_states_per_eV_per_atom_in_ranges_from_the_fermi_level": {"−1.5 to 0 eV": 1.25, "−0.3 to 0 eV": 0.53, "0 to 0.3 eV": 0.44, "0 to 1.5 eV": 0.36}, "shares_at_the_fermi_level_percent": {"Pd 4d": 66, "Sn 5p": 16, "Sn 5s": 5, "the rest": 14}, "states_at_the_fermi_level_per_eV_per_atom_of_its_element": {"Pd 4d": 0.37, "Sn 5s": 0.1, "Sn 5p": 0.36}}, "structure": {"cell": {"a": 9.635, "b": 13.622, "c": 4.88}, "sites": [["Pd", "16b", 0.0235, 0.1984, 0], ["Pd", "16b", 0.0305, 0.0989, 0.5138], ["Sn", "8a", 0, 0, 0.0339]], "relaxed_in": "r²SCAN", "starting_structure": "a calculated one from the Alexandria database"}, "ground_state": {"method": "r²SCAN", "program": "our DFT code", "energy_above_hull_meV_per_atom": 57, "magnetic_order": "none"}, "notes_on_the_results": {"notes": ["Within 1.5 eV of the Fermi level the density of states, per eV and atom and averaged over about 0.1 eV, is highest (2.04) at −0.70 eV. Within 1.5 eV of the Fermi level it is lowest (0.28) at the upper end of that range."]}, "run_times": {"this_property": ["Our DFT code, r²SCAN single point with density of states (10 atoms, 9×9×9 k-mesh, 16×16×16 k-mesh for the density of states): 3.5 min on 16 vCPUs (Intel Xeon)."]}}